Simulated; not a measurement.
{"material": "amorphous SiO₂/largely crystalline HfO₂ with an oxide layer of 50% Ba and 50% Th", "family": "dipole layers between amorphous silica and largely crystalline hafnia", "design": {"dopant": "Ba", "codopant": "Th", "share": 50}, "added_cations_1e14_per_cm2": {"Ba": 3.63, "Th": 3.63}, "method": "Learned potentials made this structure. NEP89 quenched the two films, and PET-MAD relaxed them, and then, with every mass set to 25 u, melted the middle of the stack at 5000 K, held it at 3200 K for 4.5 ps, cooled it to 1400 K in 9 ps and then to 100 K, and relaxed it. r²SCAN at 500 eV (PAW, Γ point, dipole correction) then relaxed it for up to 12 steps, towards 0.12 eV/Å. Atoms tagged 0 stayed where the potentials put them, and those tagged 2 moved as one body. The undoped stacks' and crystalline oxides' values were calculated beforehand in the DFT code, with the same PAW files. A threshold shift is the vacuum step of a blank, which is the same stack with a layer of HfO₂, less this stack's.", "check_against_measurements": "This method missed its check: for six elements, differences between mean shifts were 0.32 V off, where 0.25 was allowed and predicting no change gives 0.44. That supports a large change's direction, and not its size. The other quantities are unchecked. No measured shift was compared for Ba. No measured shift was compared for Th.", "limits": "There is no silicon channel, gate metal or fixed charge, and the layer was put at the interface by hand. The potentials have no explicit long-range electrostatics. PET-MAD's energies favour large dipoles more than r²SCAN's do, so it probably exaggerates differences between layers. The slab's free faces can set its gap. The melt's height is fixed by an assumed volume for each oxide, which the added thickness mostly repeats.", "note": "This is one small glass. Its step scatters from glass to glass by 0.6 to 1.2 V, depending on the layer, so only the mean of many is a prediction. A state's shares are as the DFT code divides it among the atoms, and another division would give other shares.", "zero_of_the_shifts": "The blank only adds HfO₂ to HfO₂, which should shift nothing, yet its vacuum step lies 0.26 ± 0.05 V from that of the stack with no layer, for an unknown cause. So the zero of these shifts is unsure by about that much, and those from the blank were mostly more negative than the measured ones.", "threshold_shift_of_all_cells_V": {"mean": -1.018, "standard_error": 0.074, "cells": 128, "mean_from_the_stack_with_no_layer": -0.753}, "r2SCAN": {"vacuum_step_hafnia_less_silica_eV": -1.052, "slab_gap_eV": 3.951, "highest_filled_state_shares": {"O": 0.94, "Si": 0.04, "Hf": 0.0, "Ba": 0.02, "Th": 0.0}, "lowest_empty_state_shares": {"O": 0.41, "Si": 0.0, "Hf": 0.47, "Ba": 0.0, "Th": 0.12}, "threshold_shift_V": -0.371, "largest_force_left_eV_per_angstrom": 0.118, "dopants": {"Ba": {"effective_coordination_number": 5.01, "oxygen_bond_angstrom": 2.684, "share_of_its_oxygens_on_Si": 0.6, "share_of_its_oxygens_on_Hf": 0.45}, "Th": {"effective_coordination_number": 5.67, "oxygen_bond_angstrom": 2.354, "share_of_its_oxygens_on_Si": 0.39, "share_of_its_oxygens_on_Hf": 0.7}}, "Si_O_Si_bridges": 41, "oxygens_on_one_Si": 14, "O_O_bonds": 0}, "structure_from_the_learned_potentials": {"cell_angstrom": [10.5, 10.5, 30.0], "elements": "O O Si O O O O O O Si Si O Si Si Si O O O Si O O O Si O O O Si Si O O Si O O O Si O Si O O Si O O O O O Si O Si O Si Si O O Si Si Si O O O O O Si O O O O Si Si O O O O Hf Hf O Hf O O Hf O Hf O O Hf Hf O Hf O Hf O O O O O O Hf O O O O O Hf O Hf O O Hf Hf O O Hf O O O O O O O O O Hf O O O O Hf O O Hf Hf Hf O O Hf O Hf Hf O O O O O Hf O O O Ba O O O Th O O Th O O Ba Th Ba Ba O O Th O", "tags": "10000100011111010100010000011110100100011101110110011100100100010010101011121212111122212122221111112211112121212221212212112212111122222222112211111111111111111111", "positions_angstrom": [[5.187, 4.349, 10.341], [2.27, 1.735, 8.554], [4.449, 5.534, 6.356], [8.019, 7.15, 5.364], [8.524, 3.012, 6.588], [0.267, 5.947, 11.101], [5.318, 6.712, 5.616], [0.569, 9.319, 8.804], [6.514, 10.289, 7.854], [2.979, 0.796, 9.69], [3.339, 7.839, 11.576], [5.797, 8.919, 9.906], [4.192, 10.021, 17.181], [0.547, 1.553, 11.42], [6.81, 8.898, 8.672], [3.118, 0.516, 21.024], [5.598, 1.404, 5.991], [8.339, 9.009, 9.309], [6.651, 0.181, 6.256], [6.735, 7.722, 7.562], [9.37, 0.597, 8.008], [7.256, 7.763, 13.995], [8.494, 4.187, 7.701], [1.124, 5.967, 8.479], [9.398, 8.479, 7.055], [2.342, 7.92, 7.333], [1.857, 1.486, 6.966], [9.485, 2.938, 10.256], [4.502, 0.94, 10.275], [4.356, 6.546, 11.644], [10.261, 5.988, 12.66], [7.057, 4.287, 8.401], [3.9, 4.235, 12.682], [2.818, 5.676, 6.262], [5.484, 4.293, 8.746], [0.284, 1.101, 12.913], [4.62, 2.615, 6.489], [8.17, 0.663, 5.819], [8.886, 5.684, 7.285], [1.395, 8.0, 14.075], [2.683, 7.721, 13.075], [0.091, 7.551, 13.194], [1.88, 10.378, 6.734], [4.029, 9.269, 11.628], [0.44, 3.17, 11.063], [1.504, 6.072, 10.063], [4.791, 5.529, 7.952], [7.632, 6.231, 13.911], [1.918, 6.99, 15.261], [1.972, 9.331, 7.968], [1.638, 6.504, 7.013], [8.166, 3.366, 10.98], [9.734, 1.243, 10.454], [3.987, 4.973, 11.252], [9.27, 1.555, 6.684], [6.573, 7.714, 5.942], [2.244, 7.513, 10.429], [0.367, 1.914, 6.407], [4.869, 4.063, 5.757], [6.388, 0.142, 11.892], [4.868, 2.918, 8.09], [9.285, 6.987, 6.402], [3.149, 9.836, 8.96], [8.639, 5.898, 12.666], [9.59, 3.572, 8.729], [6.321, 9.27, 5.469], [5.264, 10.103, 10.933], [9.541, 9.507, 8.311], [1.985, 0.902, 10.961], [3.066, 2.214, 6.169], [2.638, 4.953, 10.377], [0.346, 6.641, 6.011], [5.214, 4.524, 20.529], [8.705, 4.426, 19.261], [10.196, 0.276, 20.987], [3.125, 0.657, 23.099], [6.627, 5.908, 21.053], [8.375, 9.748, 22.62], [4.802, 9.973, 20.52], [6.624, 7.344, 24.633], [3.718, 4.365, 17.552], [0.151, 4.801, 18.59], [1.453, 0.259, 18.86], [5.837, 2.09, 18.587], [10.124, 5.904, 23.11], [3.121, 4.53, 24.584], [8.378, 3.24, 24.206], [5.728, 8.312, 19.724], [4.876, 8.491, 24.204], [8.581, 9.404, 19.217], [1.376, 7.02, 22.818], [4.873, 1.775, 22.813], [4.875, 7.023, 22.815], [3.123, 9.781, 24.567], [10.273, 7.373, 16.762], [8.515, 0.706, 19.931], [2.528, 5.987, 18.21], [10.383, 2.866, 16.282], [10.289, 0.482, 17.023], [9.622, 2.42, 19.376], [10.123, 7.343, 24.633], [3.125, 5.904, 23.11], [2.281, 3.012, 17.742], [1.184, 6.002, 19.901], [7.425, 2.784, 15.032], [9.898, 5.915, 20.88], [6.624, 5.907, 23.107], [6.841, 4.384, 15.983], [10.129, 2.09, 24.627], [2.762, 4.454, 15.639], [8.375, 8.494, 24.205], [3.287, 8.578, 20.563], [8.38, 4.499, 22.627], [1.379, 1.774, 22.808], [1.37, 9.746, 22.62], [6.602, 0.59, 20.768], [6.627, 9.786, 24.576], [3.151, 5.833, 20.78], [4.88, 9.747, 22.621], [10.13, 4.532, 24.584], [0.665, 2.011, 18.096], [3.125, 2.087, 24.633], [6.87, 3.394, 19.877], [8.132, 3.917, 17.438], [4.87, 4.496, 22.628], [4.874, 3.24, 24.208], [5.382, 3.104, 16.984], [6.625, 4.533, 24.578], [3.986, 7.241, 19.219], [8.623, 1.611, 16.222], [1.513, 9.753, 20.539], [5.066, 5.585, 18.842], [8.373, 7.023, 22.816], [10.127, 0.655, 23.1], [6.625, 2.093, 24.629], [1.375, 8.49, 24.205], [6.625, 0.658, 23.102], [3.127, 7.34, 24.636], [10.124, 9.784, 24.575], [8.376, 1.774, 22.814], [0.947, 7.962, 19.573], [4.685, 0.359, 18.603], [1.378, 3.239, 24.206], [1.375, 4.495, 22.625], [5.467, 9.798, 16.313], [4.293, 3.156, 19.411], [1.942, 1.729, 14.636], [2.892, 0.189, 16.497], [8.353, 5.714, 15.344], [8.396, 0.089, 15.13], [8.033, 7.618, 20.381], [8.144, 6.273, 18.752], [6.32, 5.21, 13.946], [0.272, 5.306, 16.129], [7.601, 1.187, 18.02], [1.168, 9.427, 14.722], [7.576, 8.533, 16.504], [1.133, 9.09, 17.067], [6.44, 2.714, 12.454], [8.681, 9.726, 12.756], [3.515, 8.59, 17.758], [5.075, 5.546, 16.225], [3.919, 5.835, 14.404], [0.426, 5.062, 13.792]]}, "structure_after_r2SCAN": {"cell_angstrom": [10.5, 10.5, 30.0], "elements": "O O Si O O O O O O Si Si O Si Si Si O O O Si O O O Si O O O Si Si O O Si O O O Si O Si O O Si O O O O O Si O Si O Si Si O O Si Si Si O O O O O Si O O O O Si Si O O O O Hf Hf O Hf O O Hf O Hf O O Hf Hf O Hf O Hf O O O O O O Hf O O O O O Hf O Hf O O Hf Hf O O Hf O O O O O O O O O Hf O O O O Hf O O Hf Hf Hf O O Hf O Hf Hf O O O O O Hf O O O Ba O O O Th O O Th O O Ba Th Ba Ba O O Th O", "tags": "10000100011111010100010000011110100100011101110110011100100100010010101011121212111122212122221111112211112121212221212212112212111122222222112211111111111111111111", "positions_angstrom": [[5.2, 4.362, 10.339], [2.27, 1.735, 8.554], [4.449, 5.534, 6.356], [8.019, 7.15, 5.364], [8.524, 3.012, 6.588], [0.245, 5.869, 11.054], [5.318, 6.712, 5.616], [0.569, 9.319, 8.804], [6.514, 10.289, 7.854], [2.984, 0.796, 9.693], [3.304, 7.831, 11.57], [5.784, 8.896, 9.889], [4.104, 9.718, 17.066], [0.545, 1.544, 11.417], [6.81, 8.898, 8.672], [3.01, 0.279, 20.917], [5.598, 1.404, 5.991], [8.339, 9.009, 9.304], [6.651, 0.181, 6.256], [6.735, 7.722, 7.562], [9.37, 0.597, 8.008], [7.379, 7.67, 13.938], [8.494, 4.187, 7.701], [1.124, 5.967, 8.479], [9.398, 8.479, 7.055], [2.342, 7.92, 7.333], [1.857, 1.486, 6.966], [9.473, 2.892, 10.237], [4.51, 0.926, 10.273], [4.312, 6.531, 11.658], [10.239, 5.85, 12.615], [7.057, 4.287, 8.401], [3.884, 4.2, 12.655], [2.818, 5.676, 6.262], [5.484, 4.293, 8.746], [0.252, 1.079, 12.897], [4.62, 2.615, 6.489], [8.17, 0.663, 5.819], [8.886, 5.684, 7.285], [1.307, 7.92, 14.029], [2.628, 7.751, 13.055], [0.037, 7.418, 13.135], [1.88, 10.378, 6.734], [4.024, 9.243, 11.606], [0.405, 3.16, 11.073], [1.5, 6.044, 10.056], [4.791, 5.529, 7.952], [7.646, 6.118, 13.875], [1.857, 6.934, 15.215], [1.972, 9.331, 7.968], [1.638, 6.504, 7.013], [8.122, 3.264, 10.925], [9.769, 1.211, 10.413], [3.981, 4.956, 11.243], [9.27, 1.555, 6.684], [6.573, 7.714, 5.942], [2.212, 7.497, 10.425], [0.367, 1.914, 6.407], [4.869, 4.063, 5.757], [6.39, 0.097, 11.888], [4.868, 2.918, 8.09], [9.285, 6.987, 6.402], [3.149, 9.836, 8.96], [8.623, 5.698, 12.629], [9.59, 3.572, 8.729], [6.321, 9.27, 5.469], [5.264, 10.079, 10.923], [9.541, 9.507, 8.311], [1.998, 0.921, 10.967], [3.066, 2.214, 6.169], [2.646, 4.933, 10.348], [0.346, 6.641, 6.011], [5.088, 4.239, 20.435], [8.563, 4.201, 19.277], [10.053, 0.022, 20.899], [2.998, 0.373, 22.994], [6.545, 5.604, 20.935], [8.248, 9.465, 22.515], [4.684, 9.732, 20.41], [6.497, 7.06, 24.528], [3.624, 4.166, 17.444], [0.051, 4.48, 18.565], [1.282, 0.125, 18.8], [5.713, 1.872, 18.436], [9.998, 5.621, 23.005], [2.994, 4.247, 24.478], [8.251, 2.956, 24.101], [5.606, 8.047, 19.653], [4.749, 8.208, 24.099], [8.472, 9.195, 19.094], [1.249, 6.737, 22.712], [4.747, 1.492, 22.708], [4.748, 6.739, 22.71], [2.996, 9.497, 24.462], [10.204, 7.224, 16.752], [8.375, 0.486, 19.84], [2.372, 5.756, 18.133], [10.259, 2.831, 16.235], [10.237, 0.45, 16.901], [9.459, 2.217, 19.361], [9.996, 7.059, 24.528], [2.998, 5.62, 23.005], [2.206, 2.777, 17.558], [1.059, 5.769, 19.826], [7.348, 2.704, 14.958], [9.754, 5.653, 20.789], [6.497, 5.623, 23.002], [6.777, 4.275, 15.947], [10.002, 1.806, 24.521], [2.699, 4.358, 15.553], [8.248, 8.211, 24.1], [3.161, 8.352, 20.47], [8.253, 4.215, 22.522], [1.252, 1.491, 22.703], [1.244, 9.462, 22.514], [6.483, 0.313, 20.699], [6.5, 9.503, 24.471], [3.004, 5.586, 20.702], [4.753, 9.464, 22.516], [10.003, 4.249, 24.479], [0.537, 1.936, 18.058], [2.998, 1.803, 24.528], [6.727, 3.111, 19.802], [7.956, 3.709, 17.438], [4.744, 4.213, 22.522], [4.747, 2.956, 24.103], [5.272, 2.925, 16.854], [6.498, 4.25, 24.473], [3.851, 7.007, 19.149], [8.531, 1.52, 16.159], [1.377, 9.546, 20.438], [4.916, 5.332, 18.781], [8.247, 6.74, 22.711], [10.0, 0.372, 22.995], [6.498, 1.809, 24.524], [1.248, 8.206, 24.099], [6.498, 0.374, 22.996], [3.0, 7.057, 24.531], [9.997, 9.501, 24.47], [8.249, 1.491, 22.708], [0.802, 7.743, 19.542], [4.642, 0.086, 18.451], [1.251, 2.955, 24.101], [1.248, 4.211, 22.52], [5.314, 9.34, 16.154], [4.169, 2.899, 19.288], [1.841, 1.672, 14.719], [2.828, -0.051, 16.404], [8.338, 5.56, 15.309], [8.287, 0.014, 15.066], [7.902, 7.397, 20.28], [8.073, 6.064, 18.666], [6.278, 5.183, 13.922], [0.232, 5.179, 16.091], [7.489, 0.976, 17.912], [0.955, 9.324, 14.671], [7.578, 8.404, 16.45], [1.008, 8.985, 16.999], [6.4, 2.663, 12.432], [8.708, 9.675, 12.729], [3.36, 8.353, 17.704], [5.007, 5.425, 16.203], [3.876, 5.789, 14.378], [0.438, 4.947, 13.74]]}, "run_times": ["melt and quench of 2 cells with the learned potential PET-MAD, 64 runs (164 atoms): 2,105 to 6,146 s each on 4 vCPUs (AMD EPYC, Intel Xeon).", "r²SCAN relaxation, 128 runs (164 atoms): 163 to 2,644 s each on 16 vCPUs (AMD EPYC, Intel Xeon).", "HSE06 single point, 4 runs (164 atoms): 470 to 730 s each on 16 vCPUs (AMD EPYC, Intel Xeon)."]}